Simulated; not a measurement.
{"material": "amorphous SiO₂/largely crystalline HfO₂ with an oxide layer of 50% Al and 50% La", "family": "dipole layers between amorphous silica and largely crystalline hafnia", "design": {"dopant": "Al", "codopant": "La", "share": 50}, "added_cations_1e14_per_cm2": {"Al": 3.63, "La": 3.63}, "method": "Learned potentials made this structure. NEP89 quenched the two films, and PET-MAD relaxed them, and then, with every mass set to 25 u, melted the middle of the stack at 5000 K, held it at 3200 K for 4.5 ps, cooled it to 1400 K in 9 ps and then to 100 K, and relaxed it. r²SCAN at 500 eV (PAW, Γ point, dipole correction) then relaxed it for up to 12 steps, towards 0.12 eV/Å. Atoms tagged 0 stayed where the potentials put them, and those tagged 2 moved as one body. The undoped stacks' and crystalline oxides' values were calculated beforehand in the DFT code, with the same PAW files. A threshold shift is the vacuum step of a blank, which is the same stack with a layer of HfO₂, less this stack's.", "check_against_measurements": "This method missed its check: for six elements, differences between mean shifts were 0.32 V off, where 0.25 was allowed and predicting no change gives 0.44. That supports a large change's direction, and not its size. The other quantities are unchecked. Measured with Al alone, in other stacks: +40 mV for each 10¹⁴/cm² (Suarez-Segovia et al., IEEE Electron Device Letters), and +0.12 V for 0.56 nm of its oxide (Zheng et al., IEEE Transactions on Electron Devices, 2022).", "limits": "There is no silicon channel, gate metal or fixed charge, and the layer was put at the interface by hand. The potentials have no explicit long-range electrostatics. PET-MAD's energies favour large dipoles more than r²SCAN's do, so it probably exaggerates differences between layers. The slab's free faces can set its gap. The melt's height is fixed by an assumed volume for each oxide, which the added thickness mostly repeats.", "note": "This is one small glass. Its step scatters from glass to glass by 0.6 to 1.2 V, depending on the layer, so only the mean of many is a prediction. A state's shares are as the DFT code divides it among the atoms, and another division would give other shares.", "zero_of_the_shifts": "The blank only adds HfO₂ to HfO₂, which should shift nothing, yet its vacuum step lies 0.26 ± 0.05 V from that of the stack with no layer, for an unknown cause. So the zero of these shifts is unsure by about that much, and those from the blank were mostly more negative than the measured ones.", "threshold_shift_of_all_cells_V": {"mean": -0.405, "standard_error": 0.08, "cells": 128, "mean_from_the_stack_with_no_layer": -0.14}, "r2SCAN": {"vacuum_step_hafnia_less_silica_eV": -1.679, "slab_gap_eV": 4.107, "highest_filled_state_shares": {"O": 0.95, "Si": 0.0, "Hf": 0.04, "La": 0.01, "Al": 0.0}, "lowest_empty_state_shares": {"O": 0.4, "Si": 0.0, "Hf": 0.59, "La": 0.0, "Al": 0.0}, "threshold_shift_V": 0.262, "largest_force_left_eV_per_angstrom": 0.068, "dopants": {"Al": {"effective_coordination_number": 4.26, "oxygen_bond_angstrom": 1.798, "share_of_its_oxygens_on_Si": 0.75, "share_of_its_oxygens_on_Hf": 0.31}, "La": {"effective_coordination_number": 5.77, "oxygen_bond_angstrom": 2.478, "share_of_its_oxygens_on_Si": 0.48, "share_of_its_oxygens_on_Hf": 0.67}}, "Si_O_Si_bridges": 39, "oxygens_on_one_Si": 18, "O_O_bonds": 0}, "structure_from_the_learned_potentials": {"cell_angstrom": [10.5, 10.5, 29.0], "elements": "O O O O O O Si O O O O O Si Si O O Si O O Si O O Si Si O O O Si O Si Si O O O O O Si O O O Si O O Si Si Si O Si Si Si Si Si O O Si Si O O O O O Si O O Si O O O O O O O Hf O Hf Hf O Hf Hf Hf O Hf O O O O O O O Hf Hf O Hf Hf O O O O Hf O O O Hf O O O O Hf O O O O O Hf O O O Hf Hf Hf O Hf O O O Hf Hf O O O O O O O O O O Hf Hf O O O Hf O O O La Al La O O La Al Al O O O O O Al O O O La", "tags": "11011101000011110100001111110101011001101010001011111001111110011000000121112121222212212121211121221121211211122111211112222122112212222121112211111111111111111111", "positions_angstrom": [[7.969, 0.896, 11.377], [3.377, 8.917, 12.512], [5.738, 10.232, 6.288], [5.449, 4.406, 13.281], [10.065, 0.33, 15.806], [4.292, 1.39, 10.812], [6.43, 6.566, 7.516], [3.202, 5.597, 13.434], [1.25, 0.537, 7.401], [0.655, 1.933, 5.28], [3.642, 8.702, 6.726], [6.142, 5.999, 9.038], [8.468, 4.228, 15.438], [4.993, 6.634, 10.061], [10.065, 1.287, 9.065], [5.75, 10.1, 12.16], [0.728, 7.141, 7.917], [2.248, 1.89, 9.411], [9.621, 7.134, 5.37], [8.644, 1.46, 8.255], [10.139, 5.967, 7.674], [3.02, 0.403, 5.608], [4.112, 4.695, 12.402], [0.643, 1.124, 14.878], [7.506, 6.259, 12.558], [6.927, 3.282, 11.598], [9.527, 7.115, 11.245], [1.561, 5.731, 13.36], [0.461, 9.756, 5.175], [5.013, 8.678, 12.45], [0.999, 1.764, 8.437], [4.416, 5.412, 10.974], [2.16, 6.698, 7.264], [0.973, 7.352, 9.494], [9.483, 3.116, 11.308], [4.944, 6.432, 6.801], [1.363, 0.512, 5.784], [7.819, 2.438, 9.248], [8.697, 7.656, 16.513], [7.773, 0.113, 8.029], [3.419, 0.759, 9.585], [8.379, 9.39, 5.858], [4.109, 1.586, 13.683], [7.14, 9.61, 6.915], [4.124, 10.233, 6.665], [3.674, 7.267, 7.436], [2.17, 0.796, 12.168], [10.28, 2.947, 6.265], [0.563, 7.485, 11.034], [8.598, 7.423, 12.541], [2.278, 9.759, 11.642], [8.084, 2.445, 10.854], [1.405, 6.452, 11.936], [0.056, 8.493, 7.321], [9.87, 8.713, 5.868], [3.477, 1.789, 12.208], [8.757, 2.814, 16.174], [0.877, 8.973, 11.629], [3.215, 3.385, 12.069], [1.272, 6.539, 14.762], [7.487, 0.288, 13.94], [9.252, 5.818, 6.318], [8.962, 2.128, 6.803], [5.391, 7.748, 11.164], [7.356, 10.315, 12.387], [9.746, 4.379, 5.674], [3.961, 7.389, 9.032], [6.796, 8.162, 7.579], [7.65, 5.815, 6.723], [4.055, 0.388, 8.159], [0.745, 3.134, 7.581], [2.791, 9.858, 10.106], [5.209, 6.65, 22.295], [10.302, 3.297, 18.489], [5.259, 7.507, 18.67], [8.527, 7.056, 18.354], [5.208, 2.766, 23.768], [8.937, 1.909, 17.963], [3.458, 4.062, 23.398], [3.445, 1.08, 16.036], [1.709, 2.767, 23.77], [6.96, 9.313, 23.396], [10.459, 0.283, 22.01], [6.959, 2.812, 21.814], [8.654, 0.674, 20.135], [5.211, 8.018, 23.766], [5.208, 10.458, 23.82], [5.069, 0.062, 15.76], [3.457, 2.811, 21.813], [1.413, 7.535, 18.657], [3.459, 9.312, 23.396], [5.1, 1.283, 20.14], [6.956, 4.062, 23.398], [0.182, 4.758, 19.807], [3.293, 7.376, 18.129], [0.017, 0.352, 18.207], [3.459, 0.284, 22.006], [9.362, 7.569, 13.949], [8.707, 6.648, 22.296], [10.462, 8.063, 21.81], [4.912, 9.408, 19.286], [9.882, 8.313, 19.193], [10.459, 9.31, 23.397], [0.056, 5.98, 18.165], [3.46, 5.535, 22.009], [5.389, 6.273, 20.236], [5.498, 7.603, 16.664], [1.708, 6.648, 22.294], [2.579, 10.064, 17.342], [1.764, 9.223, 19.788], [1.456, 6.364, 20.249], [8.709, 8.017, 23.767], [8.708, 10.459, 23.825], [6.824, 4.639, 19.87], [1.858, 10.474, 15.0], [5.038, 3.991, 18.877], [10.46, 2.81, 21.816], [6.714, 10.493, 19.509], [10.391, 10.018, 19.966], [3.46, 2.969, 19.654], [1.532, 2.27, 15.733], [5.21, 1.399, 22.295], [3.46, 8.062, 21.811], [1.708, 5.208, 23.821], [5.208, 5.208, 23.823], [5.263, 4.535, 16.888], [1.709, 1.398, 22.298], [8.71, 2.768, 23.771], [7.191, 8.487, 18.901], [6.805, 5.805, 18.166], [8.705, 5.208, 23.824], [6.957, 5.534, 22.008], [7.307, 0.558, 17.763], [6.962, 8.063, 21.81], [1.708, 8.017, 23.765], [6.961, 0.286, 22.008], [1.71, 10.458, 23.823], [3.227, 0.021, 19.24], [10.458, 4.062, 23.4], [7.682, 3.107, 18.998], [0.782, 8.167, 16.657], [8.7, 5.673, 20.078], [8.711, 1.4, 22.299], [10.456, 5.535, 22.01], [3.443, 1.735, 18.073], [10.468, 1.726, 13.592], [6.991, 9.156, 15.652], [10.11, 7.108, 15.471], [1.34, 4.338, 16.632], [0.736, 4.372, 13.456], [3.591, 5.361, 16.353], [3.529, 7.634, 15.482], [7.106, 4.629, 12.671], [0.831, 9.957, 16.732], [6.892, 4.531, 15.67], [8.436, 3.867, 13.784], [2.08, 4.188, 19.085], [1.979, 1.383, 20.213], [4.714, 2.818, 16.102], [10.037, 3.243, 12.923], [9.63, 5.293, 15.752], [5.365, 8.135, 13.933], [7.976, 8.864, 12.194], [6.181, 2.151, 14.42]]}, "structure_after_r2SCAN": {"cell_angstrom": [10.5, 10.5, 29.0], "elements": "O O O O O O Si O O O O O Si Si O O Si O O Si O O Si Si O O O Si O Si Si O O O O O Si O O O Si O O Si Si Si O Si Si Si Si Si O O Si Si O O O O O Si O O Si O O O O O O O Hf O Hf Hf O Hf Hf Hf O Hf O O O O O O O Hf Hf O Hf Hf O O O O Hf O O O Hf O O O O Hf O O O O O Hf O O O Hf Hf Hf O Hf O O O Hf Hf O O O O O O O O O O Hf Hf O O O Hf O O O La Al La O O La Al Al O O O O O Al O O O La", "tags": "11011101000011110100001111110101011001101010001011111001111110011000000121112121222212212121211121221121211211122111211112222122112212222121112211111111111111111111", "positions_angstrom": [[7.886, 0.928, 11.338], [3.326, 8.894, 12.492], [5.738, 10.232, 6.288], [5.41, 4.384, 13.221], [10.007, 0.422, 15.756], [4.275, 1.367, 10.82], [6.43, 6.566, 7.516], [3.161, 5.578, 13.36], [1.25, 0.537, 7.401], [0.655, 1.933, 5.28], [3.642, 8.702, 6.726], [6.142, 5.999, 9.038], [8.408, 4.241, 15.3], [4.974, 6.605, 10.042], [10.061, 1.29, 9.066], [5.703, 10.069, 12.109], [0.728, 7.141, 7.917], [2.247, 1.889, 9.41], [9.621, 7.134, 5.37], [8.644, 1.46, 8.255], [10.139, 5.967, 7.674], [3.02, 0.403, 5.608], [4.075, 4.665, 12.349], [0.582, 1.124, 14.738], [7.454, 6.268, 12.466], [6.853, 3.316, 11.495], [9.486, 7.105, 11.139], [1.526, 5.702, 13.282], [0.461, 9.756, 5.175], [4.96, 8.654, 12.414], [0.999, 1.764, 8.437], [4.376, 5.367, 10.915], [2.16, 6.698, 7.264], [0.995, 7.376, 9.478], [9.422, 3.14, 11.206], [4.944, 6.432, 6.801], [1.363, 0.512, 5.784], [7.774, 2.448, 9.186], [8.666, 7.604, 16.392], [7.773, 0.113, 8.029], [3.41, 0.749, 9.58], [8.379, 9.39, 5.858], [4.07, 1.547, 13.675], [7.14, 9.61, 6.915], [4.124, 10.233, 6.665], [3.674, 7.267, 7.436], [2.129, 0.781, 12.16], [10.28, 2.947, 6.265], [0.523, 7.494, 10.993], [8.558, 7.419, 12.432], [2.231, 9.746, 11.624], [8.018, 2.468, 10.788], [1.355, 6.448, 11.883], [0.056, 8.493, 7.321], [9.87, 8.713, 5.868], [3.441, 1.762, 12.197], [8.625, 2.798, 16.0], [0.823, 8.974, 11.612], [3.169, 3.352, 12.055], [1.23, 6.499, 14.682], [7.452, 0.222, 13.879], [9.252, 5.818, 6.318], [8.962, 2.128, 6.803], [5.355, 7.705, 11.159], [7.309, 10.297, 12.313], [9.746, 4.379, 5.674], [3.961, 7.389, 9.032], [6.796, 8.162, 7.579], [7.65, 5.815, 6.723], [4.055, 0.388, 8.159], [0.745, 3.134, 7.581], [2.763, 9.855, 10.097], [5.197, 6.534, 22.13], [10.289, 3.24, 18.251], [5.233, 7.443, 18.551], [8.506, 6.973, 18.219], [5.196, 2.65, 23.603], [8.962, 1.823, 17.732], [3.446, 3.946, 23.233], [3.438, 1.063, 15.866], [1.697, 2.65, 23.605], [6.948, 9.197, 23.23], [10.447, 0.167, 21.844], [6.946, 2.696, 21.648], [8.629, 0.591, 19.98], [5.199, 7.902, 23.601], [5.196, 10.342, 23.655], [5.015, -0.03, 15.688], [3.444, 2.695, 21.648], [1.368, 7.482, 18.529], [3.447, 9.196, 23.23], [5.089, 1.216, 19.974], [6.944, 3.946, 23.233], [0.162, 4.671, 19.622], [3.256, 7.404, 18.005], [0.041, 0.294, 18.077], [3.447, 0.168, 21.841], [9.346, 7.563, 13.827], [8.694, 6.532, 22.131], [10.45, 7.947, 21.644], [4.899, 9.358, 19.119], [9.839, 8.251, 19.05], [10.447, 9.194, 23.232], [0.02, 5.923, 18.01], [3.448, 5.419, 21.844], [5.363, 6.18, 20.079], [5.455, 7.397, 16.548], [1.696, 6.532, 22.128], [2.558, 10.007, 17.152], [1.731, 9.161, 19.634], [1.438, 6.266, 20.081], [8.697, 7.901, 23.602], [8.696, 10.343, 23.66], [6.823, 4.521, 19.702], [1.741, 10.421, 14.871], [5.027, 3.918, 18.709], [10.447, 2.694, 21.651], [6.698, 10.441, 19.32], [10.364, 9.949, 19.811], [3.455, 2.884, 19.49], [1.533, 2.258, 15.522], [5.198, 1.283, 22.13], [3.448, 7.945, 21.646], [1.696, 5.092, 23.656], [5.196, 5.092, 23.657], [5.228, 4.56, 16.744], [1.696, 1.282, 22.132], [8.698, 2.652, 23.605], [7.151, 8.433, 18.703], [6.806, 5.719, 18.036], [8.693, 5.092, 23.659], [6.945, 5.418, 21.843], [7.308, 0.498, 17.575], [6.95, 7.947, 21.645], [1.696, 7.901, 23.6], [6.949, 0.17, 21.842], [1.697, 10.342, 23.658], [3.2, -0.063, 19.044], [10.446, 3.946, 23.234], [7.712, 3.019, 18.837], [0.732, 8.142, 16.525], [8.686, 5.601, 19.939], [8.698, 1.284, 22.134], [10.444, 5.418, 21.845], [3.42, 1.675, 17.905], [10.365, 1.709, 13.467], [6.921, 9.057, 15.571], [10.071, 7.086, 15.353], [1.316, 4.309, 16.452], [0.699, 4.342, 13.368], [3.498, 5.309, 16.262], [3.441, 7.651, 15.422], [7.045, 4.643, 12.578], [0.81, 9.935, 16.562], [6.849, 4.598, 15.517], [8.389, 3.879, 13.654], [2.052, 4.086, 18.95], [1.982, 1.29, 20.054], [4.747, 2.796, 16.0], [9.979, 3.245, 12.814], [9.584, 5.274, 15.625], [5.321, 8.102, 13.886], [7.955, 8.866, 12.077], [6.226, 2.131, 14.359]]}, "run_times": ["melt and quench of 2 cells with the learned potential PET-MAD, 64 runs (164 atoms): 2,289 to 4,539 s each on 4 vCPUs (AMD EPYC, Intel Xeon).", "r²SCAN relaxation, 128 runs (164 atoms): 127 to 995 s each on 16 vCPUs (AMD EPYC, Intel Xeon).", "HSE06 single point, 4 runs (164 atoms): 463 to 758 s each on 16 vCPUs (AMD EPYC)."]}